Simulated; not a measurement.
{"formula": "HfZr2IrAg2Al3", "space_group": "Amm2", "property": "relaxed structure and formation energy", "method": {"name": "r²SCAN", "program": "dft", "known_error": "On alloys and other crystals with few anions or none in our tests, it missed measured formation enthalpies by 0.05 eV per atom and volumes by 1.5% on average. Its competing phases and elements may have used any of our builds. Put on one zero, their energies agreed within 0.13 meV per atom in nine of ten, but about one magnetic run in fifty ended in another state."}, "notes": ["A learned potential took the relaxation's first steps, and DFT finished it. No distortion of lower symmetry was looked for, except any that an order of spins or orbitals brings, so the crystal may be unstable against one.", "The values with spin–orbit coupling rest on a further run, with no atom moved. All the others leave it out.", "The hull is built from a list of measured and predicted phases of these elements, in the same method. Most of those were relaxed by a learned potential and then loosely by DFT, which in a few left the potential's cell as it was.", "In our tests the cohesive energies of 22 transition metals missed by 0.4 eV per atom on average, and a compound carries its elements' errors in proportion.", "The states at the Fermi level are averaged over about 0.1 eV.", "A label such as Al1 counts that element's sites, in the structure's order.", "Our list of phases has no other structure of this formula, so none was compared."], "values": {"formation_energy_eV_per_atom": -0.523, "energy_above_hull_meV_per_atom": 75, "cohesive_energy_eV_per_atom": 5.12, "band_gap_eV": 0.0, "states_at_fermi_level_per_eV_per_atom": 0.64, "unenhanced_sommerfeld_coefficient_mJ_per_K2_per_mol_of_atoms": 1.51, "density_g_per_cm3": 8.64, "volume_Å3_per_atom": 18.15, "magnetic_order": "none", "formation_energy_with_spin_orbit_eV_per_atom": -0.525, "band_gap_with_spin_orbit_eV": 0.0, "states_at_fermi_level_with_spin_orbit_per_eV_per_atom": 0.65, "dimensions_of_bonding": 3, "is_polar": true, "nearest_neighbours_Å": {"Ag–Al": 2.61, "Ir–Al": 2.62, "Hf–Ir": 2.68, "Zr–Ir": 2.74}, "neighbours": {"Hf": "1 Ir at 2.68 Å, 4 Ag at 2.90 Å, 6 Al (4 at 3.16 and 2 at 3.21 Å) and 4 Zr (2 at 3.51 and 2 at 3.54 Å)", "Zr": "1 Ir at 2.74 Å, 4 Ag (2 at 2.93 and 2 at 2.94 Å), 6 Al (2 at 3.15 and 4 at 3.17 Å), 2 Hf at 3.51 and 3.54 Å and 2 Zr at 3.54 Å", "Ir": "6 Al (4 at 2.62 and 2 at 2.65 Å), 1 Hf at 2.68 Å and 2 Zr at 2.74 Å", "Ag": "3 Al (1 at 2.61 and 2 at 2.62 Å), 2 Hf at 2.90 Å and 4 Zr (2 at 2.93 and 2 at 2.94 Å)", "Al1": "2 Ag at 2.61 Å, 2 Ir at 2.65 Å, 2 Al at 2.76 Å, 4 Zr at 3.15 Å and 2 Hf at 3.21 Å", "Al2": "2 Ag at 2.62 Å, 2 Ir at 2.62 Å, 2 Al at 2.76 Å, 2 Hf at 3.16 Å and 4 Zr at 3.17 Å"}, "shortest_distances_of_other_pairs_Å": {"Ag–Ag": 3.8}, "lowest_mixture_of_other_formulas": [{"formula": "Zr6Ir5Al7", "space_group": "P6_3/mcm", "share_of_atoms": 0.4, "formation_energy_eV_per_atom": -1.01, "structure_is_by_analogy": true}, {"formula": "Zr2AgAl3", "space_group": "P6_3/mmc", "share_of_atoms": 0.267, "formation_energy_eV_per_atom": -0.51, "structure_is_from": "our own calculations"}, {"formula": "Ag", "share_of_atoms": 0.126}, {"formula": "HfAg", "space_group": "P4/nmm", "share_of_atoms": 0.104, "formation_energy_eV_per_atom": -0.11, "structure_is_from": "the Materials Project"}, {"formula": "Hf4Al3", "space_group": "P6/mmm", "share_of_atoms": 0.104, "formation_energy_eV_per_atom": -0.446, "structure_is_from": "the Materials Project"}], "energy_above_that_mixture_meV_per_atom": 75}, "structure": {"cell": {"a": 4.19, "b": 11.555, "c": 6.748}, "sites": [["Hf", "2a", 0, 0, 0], ["Zr", "4d", 0, 0.203, 0.3935], ["Ir", "2a", 0, 0, 0.6023], ["Ag", "4e", 0.5, 0.1643, 0.0959], ["Al", "2b", 0.5, 0, 0.3612], ["Al", "4e", 0.5, 0.1196, 0.7153]], "relaxed_in": "r²SCAN", "before_relaxation": {"source": "a calculated one from the Open Quantum Materials Database", "space_group": "Amm2", "cell": {"a": 4.194, "b": 11.626, "c": 6.783}, "sites": [["Hf", "2a", 0, 0, 0], ["Zr", "4d", 0, 0.2027, 0.3953], ["Ir", "2a", 0, 0, 0.605], ["Ag", "4e", 0.5, 0.164, 0.0972], ["Al", "2b", 0.5, 0, 0.362], ["Al", "4e", 0.5, 0.1201, 0.7164]]}}, "notes_on_the_results": {"notes": ["The formation energy is relative to hcp Hf, ω-Zr (lower in r²SCAN than its usual form), fcc Ir, fcc Ag and fcc Al.", "No lower state came from starting with parallel or opposed spins."]}, "run_times": {"relaxation_and_ground_state": ["The learned potential PET-MAD, first guess at the structure, which DFT may not use (9 atoms): 10 s on 4 vCPUs (AMD EPYC).", "r²SCAN single point, 8 runs (9 atoms): from 14 s (192 k-points, light settings) to 34 s (540 k-points) on 4 vCPUs, summing to 3.1 min.", "r²SCAN single point, 4 runs (18 atoms, spin-polarised, light settings): from 13 s (96 k-points) to 23 s (128 k-points) on 16 vCPUs, summing to 77 s.", "r²SCAN relaxation (9 atoms, 240 k-points, 5 steps): 17 s on 16 vCPUs (Intel Xeon).", "r²SCAN single point with band energies (9 atoms, 288 k-points, bands at 233 k-points): 13 s on 16 vCPUs (AMD EPYC).", "r²SCAN single point with density of states (9 atoms, 147 k-points, 1,176-point k-mesh for the density of states): 12 s on 16 vCPUs (AMD EPYC).", "r²SCAN+SOC single point with density of states (9 atoms, 147 k-points, 1,176-point k-mesh for the density of states): 37 s on 16 vCPUs (AMD EPYC).", "Together these used 55 vCPU-minutes."]}}